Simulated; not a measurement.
{"formula": "BaSe", "space_group": "Fm-3m", "property": "the electronic and static permittivities, Born charges and optical vibrations at Γ", "method": {"name": "the dielectric response, starting from the crystal as relaxed in r²SCAN+D4", "program": "our DFT code", "run_in": "r²SCAN+D4", "as_run": ["Our DFT code calculated the response to a field by perturbation theory in r²SCAN, and the vibrations at Γ from displacements in r²SCAN+D4, for the relaxed crystal."], "by_quantity": ["birefringence: r²SCAN, of the electrons alone, at long wavelengths; in size", "electronic permittivity: r²SCAN", "refractive index: r²SCAN, of the electrons alone, at long wavelengths"], "in_general": "Perturbation theory gives the electronic permittivity and, except in most magnets, the Born charges. Where it can't take the ground state's functional, another stands in. Harmonic vibrations give the ions' part. Against measurements, r²SCAN's electronic permittivity was typically 5% off (HSE06's 2%), at worst 31% high or 66% low, and the top frequency 3%. Across 120 crystals, r²SCAN's static permittivity was typically 4% off below 20, and 21% above. Our DFT code gives the electrons' response and force constants. A repeat uses VASP. Our own scripts take slopes where runs give only forces or Berry phases, impose symmetry and sum rules, find the modes, and apply Gonze and Lee's formulas."}, "notes": ["Our DFT code calculated the response to a field by perturbation theory in r²SCAN, and the vibrations at Γ from displacements in r²SCAN+D4, for the relaxed crystal."], "values": {"electronic_permittivity": "4.77 (in r²SCAN)", "static_permittivity": 12.1, "refractive_index": "2.185 (in r²SCAN)", "birefringence": "0 (in r²SCAN)", "lowest_optical_vibration_at_Γ_in_cm⁻¹": 109, "highest_vibration_at_Γ_without_the_longitudinal_shift_in_cm⁻¹": 109, "highest_vibration_at_Γ_with_the_longitudinal_shift_in_cm⁻¹": 173}, "structure": {"cell": {"a": 6.627}, "sites": [["Ba", "4a", 0, 0, 0], ["Se", "4b", 0.5, 0.5, 0.5]], "relaxed_in": "r²SCAN+D4", "starting_structure": "a measured one from the Crystallography Open Database"}, "notes_on_the_results": {"notes": ["Electronic permittivity ε∞, with the ions held: 4.77. Well below the gap and above the vibrations, the mean gives a refractive index of 2.185.", "Born charges in e, as means over directions: Ba +2.54, Se −2.54.", "Static permittivity, with the ions free and the cell held: 12.1. The ions' part comes from the vibration at 109 cm⁻¹, whose kinetic energy is 63% Se and 37% Ba.", "Optical vibrations at Γ, without the longitudinal shift, in cm⁻¹: 109* (×3). Those marked * are infrared-active. With the field that a long polar wave brings, the highest frequency in any direction is 173 cm⁻¹."]}, "run_times": {"this_calculation": ["Our DFT code, r²SCAN+D4 finite-difference Γ-point phonons with their ground state (2 atoms, 6×6×6 k-mesh): 5 s on 4 vCPUs (Intel Xeon).", "Our DFT code, r²SCAN DFPT permittivity and Born charges with their ground state (2 atoms, 6×6×6 k-mesh, 6×6×6 k-mesh for the field's response in a reduced basis): 19 s on 4 vCPUs (Intel Xeon).", "Together these used 96 vCPU-seconds."]}}